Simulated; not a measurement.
{"material": "amorphous SiO₂/largely crystalline HfO₂ with an oxide layer of Po", "family": "dipole layers between amorphous silica and largely crystalline hafnia", "design": {"dopant": "Po", "codopant": null, "share": 50}, "added_cations_1e14_per_cm2": {"Po": 7.26}, "method": "Learned potentials made this structure. NEP89 quenched the two films, and PET-MAD relaxed them, and then, with every mass set to 25 u, melted the middle of the stack at 5000 K, held it at 3200 K for 4.5 ps, cooled it to 1400 K in 9 ps and then to 100 K, and relaxed it. r²SCAN at 500 eV (PAW, Γ point, dipole correction) then relaxed it for up to 12 steps, towards 0.12 eV/Å. Atoms tagged 0 stayed where the potentials put them, and those tagged 2 moved as one body. The undoped stacks' and crystalline oxides' values were calculated beforehand in the DFT code, with the same PAW files. A threshold shift is the vacuum step of a blank, which is the same stack with a layer of HfO₂, less this stack's.", "check_against_measurements": "This method missed its check: for six elements, differences between mean shifts were 0.32 V off, where 0.25 was allowed and predicting no change gives 0.44. That supports a large change's direction, and not its size. The other quantities are unchecked. No measured shift was compared for Po.", "limits": "There is no silicon channel, gate metal or fixed charge, and the layer was put at the interface by hand. The potentials have no explicit long-range electrostatics. PET-MAD's energies favour large dipoles more than r²SCAN's do, so it probably exaggerates differences between layers. The slab's free faces can set its gap. The melt's height is fixed by an assumed volume for each oxide, which the added thickness mostly repeats.", "note": "This is one small glass. Its step scatters from glass to glass by 0.6 to 1.2 V, depending on the layer, so only the mean of many is a prediction. A state's shares are as the DFT code divides it among the atoms, and another division would give other shares.", "zero_of_the_shifts": "The blank only adds HfO₂ to HfO₂, which should shift nothing, yet its vacuum step lies 0.26 ± 0.05 V from that of the stack with no layer, for an unknown cause. So the zero of these shifts is unsure by about that much, and those from the blank were mostly more negative than the measured ones.", "threshold_shift_of_all_cells_V": {"mean": -0.785, "standard_error": 0.059, "cells": 126, "mean_from_the_stack_with_no_layer": -0.517}, "r2SCAN": {"vacuum_step_hafnia_less_silica_eV": 0.172, "slab_gap_eV": 2.136, "highest_filled_state_shares": {"Si": 0.02, "O": 0.93, "Hf": 0.01, "Po": 0.03}, "lowest_empty_state_shares": {"Si": 0.02, "O": 0.46, "Hf": 0.01, "Po": 0.51}, "threshold_shift_V": -1.699, "largest_force_left_eV_per_angstrom": 0.402, "dopants": {"Po": {"effective_coordination_number": 3.51, "oxygen_bond_angstrom": 2.069, "share_of_its_oxygens_on_Si": 0.43, "share_of_its_oxygens_on_Hf": 0.5}}, "Si_O_Si_bridges": 41, "oxygens_on_one_Si": 14, "O_O_bonds": 0}, "structure_from_the_learned_potentials": {"cell_angstrom": [10.5, 10.5, 30.0], "elements": "Si Si O O Si O Si O Si Si O O O O O O Si O O Si O O Si O O O O O Si O O O O Si O O Si Si O O Si O Si Si O O Si Si O O O O O O Si O O O O O O O Si O O Si O Si Si O O Si O O O Hf Hf O Hf Hf O Hf Hf O O O O O O Hf O O O O O O O O O Hf Hf O O O Hf Hf O O O Hf O O O O Hf O Hf O O Hf Hf O Hf Hf Hf Hf O O O O O Hf O Hf O O O O O Hf O O O Hf Po O O O Po O O O O Po Po O O O O O Po O Po Po O O Po O", "tags": "101011110001111000100001101100000001100111100011101010011100011000010001112212221112122122111221222121121112122221211122121121211122221121211122111111111111111111111111", "positions_angstrom": [[5.507, 4.378, 13.969], [3.743, 7.962, 6.325], [4.237, 4.407, 14.977], [6.683, 7.696, 8.22], [9.456, 7.27, 12.096], [1.298, 7.785, 9.715], [5.348, 9.821, 12.489], [2.703, 5.62, 9.398], [7.82, 4.75, 7.378], [2.595, 2.684, 7.655], [5.491, 1.182, 6.492], [3.774, 10.124, 12.936], [0.859, 0.02, 13.444], [5.734, 8.273, 12.742], [5.601, 10.064, 10.875], [7.615, 5.301, 8.897], [2.109, 6.927, 8.635], [10.08, 1.79, 8.491], [6.138, 6.742, 10.635], [6.416, 6.373, 9.105], [4.412, 10.348, 8.454], [3.906, 3.559, 7.974], [4.159, 0.345, 6.917], [6.314, 0.212, 13.404], [2.747, 8.743, 17.206], [9.396, 4.462, 7.215], [5.393, 5.768, 12.993], [4.278, 1.644, 10.685], [6.806, 7.455, 6.609], [1.114, 6.364, 7.503], [6.284, 1.548, 8.988], [2.072, 2.208, 9.091], [2.573, 7.153, 5.473], [4.028, 4.717, 9.095], [5.128, 5.672, 8.442], [3.178, 4.078, 20.099], [10.43, 8.676, 9.553], [6.64, 1.864, 7.423], [7.368, 5.939, 6.353], [4.515, 4.202, 10.519], [6.857, 1.216, 14.567], [0.071, 6.062, 12.141], [9.84, 9.859, 13.412], [9.496, 8.738, 6.681], [3.752, 9.564, 6.025], [1.523, 3.654, 6.981], [1.617, 3.058, 13.248], [0.712, 1.352, 9.555], [5.179, 3.194, 12.784], [0.493, 5.216, 5.286], [7.961, 6.756, 12.468], [6.892, 3.44, 7.146], [0.363, 1.933, 10.99], [9.544, 8.254, 8.242], [1.056, 6.641, 5.911], [9.447, 8.122, 10.712], [10.054, 8.289, 13.17], [2.585, 3.192, 11.96], [3.296, 7.754, 7.89], [2.926, 1.389, 6.764], [8.011, 1.134, 7.025], [0.548, 10.197, 9.575], [4.17, 3.011, 11.548], [10.473, 7.84, 5.728], [5.292, 7.533, 5.993], [9.605, 1.288, 6.997], [10.063, 10.273, 6.616], [5.13, 0.634, 9.733], [0.107, 3.94, 6.277], [7.954, 8.522, 6.138], [10.096, 2.412, 5.889], [6.333, 6.844, 12.238], [2.593, 5.336, 17.387], [9.459, 2.03, 19.366], [2.033, 4.012, 22.898], [8.753, 0.511, 24.279], [0.396, 2.309, 17.801], [4.752, 7.517, 22.704], [3.506, 0.513, 24.289], [6.167, 2.263, 23.179], [6.112, 9.203, 21.056], [10.184, 7.65, 20.529], [5.052, 4.034, 20.469], [10.004, 4.015, 22.693], [5.613, 2.098, 15.139], [10.003, 0.514, 22.697], [4.802, 2.266, 24.656], [7.206, 0.564, 16.071], [4.752, 0.517, 22.701], [0.92, 5.763, 23.179], [0.615, 2.167, 21.178], [9.848, 1.313, 16.534], [2.171, 7.574, 14.16], [10.001, 7.514, 22.694], [2.033, 7.515, 22.899], [0.338, 9.171, 16.124], [10.05, 2.266, 24.653], [7.61, 9.264, 24.703], [7.61, 5.759, 24.708], [2.965, 0.0, 18.341], [6.167, 9.263, 23.181], [5.797, 4.186, 18.604], [5.744, 7.79, 18.832], [2.36, 2.264, 24.715], [10.215, 0.381, 20.397], [5.195, 0.509, 20.5], [1.173, 0.648, 18.863], [2.361, 9.264, 24.714], [8.288, 3.774, 17.084], [3.505, 7.513, 24.291], [7.282, 0.513, 22.888], [4.752, 4.021, 22.704], [2.032, 0.513, 22.901], [3.766, 9.582, 19.955], [0.92, 2.263, 23.183], [0.872, 9.243, 21.024], [4.664, 7.66, 20.572], [9.354, 9.834, 18.636], [10.052, 9.26, 24.654], [8.756, 7.51, 24.28], [7.619, 9.011, 19.415], [7.609, 2.261, 24.702], [9.906, 3.71, 20.533], [9.071, 10.045, 16.604], [0.919, 9.262, 23.182], [2.592, 3.859, 16.06], [7.282, 4.013, 22.889], [8.452, 7.189, 19.693], [6.531, 0.283, 18.969], [4.184, 1.507, 19.105], [7.279, 7.511, 22.895], [3.505, 4.013, 24.29], [10.051, 5.761, 24.65], [8.755, 4.011, 24.278], [8.109, 4.371, 20.073], [9.474, 6.268, 16.163], [4.802, 5.764, 24.665], [2.377, 2.08, 14.329], [2.359, 5.764, 24.71], [1.976, 5.425, 19.331], [0.46, 4.098, 18.896], [8.83, 9.412, 20.964], [4.804, 9.266, 24.66], [6.165, 5.761, 23.187], [9.118, 4.482, 15.339], [7.546, 8.682, 17.236], [0.501, 5.73, 20.975], [9.189, 0.11, 12.091], [2.522, 10.456, 14.572], [1.739, 4.579, 13.969], [3.004, 6.886, 20.154], [5.683, 5.869, 21.019], [4.461, 0.147, 16.832], [1.162, 7.419, 16.702], [9.03, 2.126, 12.043], [8.098, 2.046, 13.923], [2.434, 2.192, 17.132], [5.923, 2.31, 21.1], [8.816, 10.0, 14.585], [0.004, 2.903, 13.242], [5.774, 1.633, 17.295], [0.688, 7.182, 18.703], [5.652, 8.03, 16.786], [2.095, 6.256, 12.742], [7.022, 4.46, 14.453], [0.564, 3.735, 16.181], [7.494, 5.285, 18.324], [6.144, 6.182, 16.498]]}, "structure_after_r2SCAN": {"cell_angstrom": [10.5, 10.5, 30.0], "elements": "Si Si O O Si O Si O Si Si O O O O O O Si O O Si O O Si O O O O O Si O O O O Si O O Si Si O O Si O Si Si O O Si Si O O O O O O Si O O O O O O O Si O O Si O Si Si O O Si O O O Hf Hf O Hf Hf O Hf Hf O O O O O O Hf O O O O O O O O O Hf Hf O O O Hf Hf O O O Hf O O O O Hf O Hf O O Hf Hf O Hf Hf Hf Hf O O O O O Hf O Hf O O O O O Hf O O O Hf Po O O O Po O O O O Po Po O O O O O Po O Po Po O O Po O", "tags": "101011110001111000100001101100000001100111100011101010011100011000010001112212221112122122111221222121121112122221211122121121211122221121211122111111111111111111111111", "positions_angstrom": [[5.684, 4.35, 13.944], [3.743, 7.962, 6.325], [4.42, 4.41, 14.958], [6.683, 7.696, 8.22], [9.557, 7.248, 12.077], [1.317, 7.804, 9.706], [5.443, 9.827, 12.529], [2.708, 5.623, 9.4], [7.82, 4.75, 7.378], [2.595, 2.684, 7.655], [5.491, 1.182, 6.492], [3.902, 10.095, 13.071], [1.01, -0.008, 13.501], [5.864, 8.281, 12.755], [5.623, 10.07, 10.897], [7.615, 5.301, 8.897], [2.109, 6.927, 8.635], [10.08, 1.79, 8.491], [6.195, 6.762, 10.636], [6.416, 6.373, 9.105], [4.412, 10.348, 8.454], [3.906, 3.559, 7.974], [4.159, 0.345, 6.917], [6.449, 0.238, 13.386], [2.973, 8.814, 17.138], [9.396, 4.462, 7.215], [5.523, 5.751, 12.976], [4.296, 1.644, 10.673], [6.806, 7.455, 6.609], [1.114, 6.364, 7.503], [6.284, 1.548, 8.988], [2.072, 2.208, 9.091], [2.573, 7.153, 5.473], [4.028, 4.717, 9.095], [5.128, 5.672, 8.442], [3.435, 4.118, 20.062], [10.441, 8.683, 9.549], [6.64, 1.864, 7.423], [7.368, 5.939, 6.353], [4.557, 4.205, 10.502], [6.997, 1.209, 14.585], [0.168, 6.03, 12.1], [10.004, 9.818, 13.422], [9.496, 8.738, 6.681], [3.752, 9.564, 6.025], [1.523, 3.654, 6.981], [1.731, 3.082, 13.264], [0.719, 1.355, 9.556], [5.287, 3.18, 12.744], [0.493, 5.216, 5.286], [8.066, 6.739, 12.458], [6.892, 3.44, 7.146], [0.395, 1.956, 10.975], [9.544, 8.254, 8.242], [1.056, 6.641, 5.911], [9.471, 8.109, 10.699], [10.256, 8.264, 13.093], [2.667, 3.194, 11.956], [3.296, 7.754, 7.89], [2.926, 1.389, 6.764], [8.011, 1.134, 7.025], [0.553, 10.202, 9.556], [4.243, 3.01, 11.542], [10.473, 7.84, 5.728], [5.292, 7.533, 5.993], [9.605, 1.288, 6.997], [10.063, 10.273, 6.616], [5.146, 0.62, 9.744], [0.107, 3.94, 6.277], [7.954, 8.522, 6.138], [10.096, 2.412, 5.889], [6.438, 6.849, 12.241], [2.815, 5.419, 17.325], [9.716, 2.08, 19.368], [2.361, 4.034, 22.867], [9.081, 0.533, 24.249], [0.594, 2.342, 17.788], [5.08, 7.538, 22.674], [3.834, 0.535, 24.259], [6.495, 2.284, 23.149], [6.408, 9.239, 21.012], [10.46, 7.68, 20.525], [5.295, 4.042, 20.484], [10.332, 4.037, 22.663], [5.802, 2.144, 15.14], [10.331, 0.536, 22.667], [5.13, 2.288, 24.625], [7.361, 0.541, 16.075], [5.08, 0.538, 22.671], [1.248, 5.785, 23.149], [0.934, 2.19, 21.135], [10.037, 1.4, 16.465], [2.284, 7.52, 14.2], [10.329, 7.536, 22.664], [2.36, 7.537, 22.869], [0.6, 9.269, 16.107], [10.378, 2.287, 24.623], [7.938, 9.286, 24.673], [7.938, 5.781, 24.678], [3.206, 0.012, 18.353], [6.495, 9.285, 23.151], [6.078, 4.135, 18.627], [6.015, 7.798, 18.795], [2.688, 2.285, 24.684], [10.499, 0.417, 20.389], [5.458, 0.53, 20.49], [1.408, 0.677, 18.81], [2.689, 9.286, 24.684], [8.58, 3.916, 17.147], [3.833, 7.535, 24.261], [7.61, 0.535, 22.857], [5.08, 4.042, 22.673], [2.36, 0.535, 22.871], [4.038, 9.606, 19.935], [1.248, 2.284, 23.152], [1.164, 9.269, 20.964], [4.952, 7.676, 20.553], [9.566, 9.942, 18.601], [10.38, 9.281, 24.623], [9.084, 7.531, 24.25], [7.894, 9.046, 19.386], [7.937, 2.282, 24.672], [10.225, 3.752, 20.533], [9.291, 10.114, 16.578], [1.247, 9.284, 23.152], [2.771, 3.92, 16.036], [7.61, 4.035, 22.859], [8.736, 7.221, 19.626], [6.745, 0.299, 18.89], [4.433, 1.539, 19.082], [7.607, 7.533, 22.865], [3.833, 4.035, 24.26], [10.379, 5.782, 24.62], [9.083, 4.032, 24.248], [8.435, 4.452, 20.106], [9.789, 6.359, 15.999], [5.13, 5.786, 24.635], [2.49, 2.112, 14.339], [2.687, 5.786, 24.68], [2.252, 5.471, 19.292], [0.745, 4.126, 18.86], [9.128, 9.412, 20.93], [5.132, 9.287, 24.63], [6.493, 5.782, 23.156], [9.346, 4.547, 15.383], [7.847, 8.651, 17.203], [0.813, 5.748, 20.936], [9.346, 0.109, 12.126], [2.645, 10.516, 14.679], [1.884, 4.619, 13.942], [3.294, 6.938, 20.08], [5.981, 5.886, 20.942], [4.63, 0.204, 16.789], [1.404, 7.495, 16.687], [9.14, 2.109, 12.137], [8.3, 1.972, 13.989], [2.646, 2.252, 17.092], [6.214, 2.32, 21.057], [8.956, 9.86, 14.585], [0.122, 2.931, 13.246], [5.954, 1.634, 17.327], [0.931, 7.232, 18.672], [5.967, 8.035, 16.743], [2.165, 6.28, 12.736], [7.219, 4.422, 14.361], [0.738, 3.81, 16.151], [7.712, 5.348, 18.434], [6.434, 6.198, 16.462]]}, "run_times": ["melt and quench of 2 cells with the learned potential PET-MAD, 64 runs (168 atoms): 2,073 to 5,626 s each on 4 vCPUs (AMD EPYC, Intel Xeon).", "r²SCAN relaxation, 128 runs (168 atoms): 518 to 2,267 s each on 16 vCPUs (AMD EPYC, Intel Xeon).", "HSE06 single point, 4 runs (168 atoms): 678 to 897 s each on 16 vCPUs (AMD EPYC)."]}